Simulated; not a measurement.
{"formula": "BiSbS3", "space_group": "Pnma", "property": "Raman spectrum", "method": {"name": "harmonic modes at Γ, from force constants by displacements in r²SCAN+rVV10, and Born charges and Raman tensors by perturbation theory in r²SCAN, with Placzek's formula for a powder's areas at 532 nm and 300 K, off resonance", "program": "The DFT code, with our own scripts for the modes, their symmetries and their areas", "known_error": "In our tests on 40 insulators, half of 110 measured Raman lines were met within 1.4%, and nine in ten within 7%; the line of largest area was the one that is measured strongest in 8 of 10 crystals (whose spectra we took from memory), and no efficiency was set against a measured one."}, "notes": ["Strongest means of largest area. Widths aren't calculated, and a narrow line may stand taller.", "Only a few kinds of bond are examined in naming a mode's motion, so it may also stretch others.", "The vibrations are calculated without spin–orbit coupling, which can shift them with such heavy atoms.", "The remaining notes are on the crystal's structure and ground state.", "Without spin–orbit coupling, the gap in r²SCAN+rVV10 of a compound of Pb, Bi or Po can be far wider than the real one, as it is in PbTe and Bi₂Te₃.", "With spin–orbit coupling a gap in r²SCAN+rVV10 is usually too narrow, so it needn't be nearer the real one than the gap without."], "caution": "Some of these results are doubtful; see the notes after them.", "structure": {"cell": {"a": 10.571, "b": 3.935, "c": 12.783}, "sites": [["Bi", "4c", 0.1668, 0.25, 0.0334], ["Sb", "4c", 0.0325, 0.25, 0.6404], ["S", "4c", 0.1383, 0.25, 0.4653], ["S", "4c", 0.3216, 0.25, 0.2059], ["S", "4c", 0.4641, 0.25, 0.6245]], "relaxed_in": "r²SCAN+rVV10", "starting_structure": "a calculated one from the Alexandria database"}, "values": {"lines_allowed_by_symmetry": 30, "strongest_line_cm-1": 256, "strongest_line_percent_of_area": 25, "strongest_line_efficiency_1e-9_per_cm_per_sr": 12000, "total_efficiency_1e-9_per_cm_per_sr": 49000, "lines": [{"frequency_cm-1": 35, "symmetry": "B2g", "area_percent_of_strongest": null, "kinetic_energy_and_motion": "Bi 75%"}, {"frequency_cm-1": 43, "symmetry": "Ag", "area_percent_of_strongest": null, "kinetic_energy_and_motion": "Bi 81%"}, {"frequency_cm-1": 46, "symmetry": "B1g", "area_percent_of_strongest": null, "kinetic_energy_and_motion": "Bi 48%, Sb 44%"}, {"frequency_cm-1": 49, "symmetry": "B3g", "area_percent_of_strongest": null, "kinetic_energy_and_motion": "Bi 64%, Sb 29%"}, {"frequency_cm-1": 54, "symmetry": "B1g", "area_percent_of_strongest": 4, "kinetic_energy_and_motion": "Sb 51%, Bi 46%"}, {"frequency_cm-1": 55, "symmetry": "B3g", "area_percent_of_strongest": 22, "kinetic_energy_and_motion": "Sb 67%, Bi 29%"}, {"frequency_cm-1": 62, "symmetry": "Ag", "area_percent_of_strongest": 11, "kinetic_energy_and_motion": "Sb 48%, Bi 38%"}, {"frequency_cm-1": 71, "symmetry": "B2g", "area_percent_of_strongest": 3, "kinetic_energy_and_motion": "Sb 51%, Bi 28%, S 21%"}, {"frequency_cm-1": 86, "symmetry": "Ag", "area_percent_of_strongest": 18, "kinetic_energy_and_motion": "Sb 71%, S 24%"}, {"frequency_cm-1": 99, "symmetry": "B2g", "area_percent_of_strongest": 5, "kinetic_energy_and_motion": "Sb 63%, S 19%, Bi 17%"}, {"frequency_cm-1": 108, "symmetry": "B2g", "area_percent_of_strongest": "<1", "kinetic_energy_and_motion": "Bi 56%, Sb 30%"}, {"frequency_cm-1": 111, "symmetry": "Ag", "area_percent_of_strongest": 12, "kinetic_energy_and_motion": "Bi 54%, Sb 29%, S 17%"}, {"frequency_cm-1": 155, "symmetry": "B2g", "area_percent_of_strongest": 19, "kinetic_energy_and_motion": "S 89%; stretches Bi–S"}, {"frequency_cm-1": 168, "symmetry": "B1g", "area_percent_of_strongest": "<1", "kinetic_energy_and_motion": "S 97%; stretches Bi–S and Sb–S"}, {"frequency_cm-1": 170, "symmetry": "B3g", "area_percent_of_strongest": 3, "kinetic_energy_and_motion": "S 97%; stretches Bi–S and Sb–S"}, {"frequency_cm-1": 176, "symmetry": "Ag", "area_percent_of_strongest": 13, "kinetic_energy_and_motion": "S 82%; stretches Bi–S"}, {"frequency_cm-1": 177, "symmetry": "Ag", "area_percent_of_strongest": 27, "kinetic_energy_and_motion": "S 96%; stretches Bi–S"}, {"frequency_cm-1": 188, "symmetry": "B2g", "area_percent_of_strongest": "<1", "kinetic_energy_and_motion": "S 91%; stretches Bi–S and Sb–S"}, {"frequency_cm-1": 193, "symmetry": "B1g", "area_percent_of_strongest": 25, "kinetic_energy_and_motion": "S 93%; stretches Sb–S"}, {"frequency_cm-1": 196, "symmetry": "B3g", "area_percent_of_strongest": 6, "kinetic_energy_and_motion": "S 94%; stretches Sb–S"}, {"frequency_cm-1": 224, "symmetry": "B3g", "area_percent_of_strongest": "<1", "kinetic_energy_and_motion": "S 98%; stretches Bi–S"}, {"frequency_cm-1": 226, "symmetry": "B1g", "area_percent_of_strongest": 4, "kinetic_energy_and_motion": "S 98%; stretches Bi–S"}, {"frequency_cm-1": 226, "symmetry": "Ag", "area_percent_of_strongest": 96, "kinetic_energy_and_motion": "S 89%; stretches Bi–S"}, {"frequency_cm-1": 256, "symmetry": "B2g", "area_percent_of_strongest": 2, "kinetic_energy_and_motion": "S 94%; stretches Bi–S"}, {"frequency_cm-1": 256, "symmetry": "Ag", "area_percent_of_strongest": 100, "kinetic_energy_and_motion": "S 96%; stretches Bi–S and Sb–S"}, {"frequency_cm-1": 264, "symmetry": "B2g", "area_percent_of_strongest": "<1", "kinetic_energy_and_motion": "S 94%; stretches Sb–S and Bi–S"}, {"frequency_cm-1": 269, "symmetry": "Ag", "area_percent_of_strongest": 15, "kinetic_energy_and_motion": "S 83%, Sb 16%; stretches Sb–S"}, {"frequency_cm-1": 283, "symmetry": "B2g", "area_percent_of_strongest": 5, "kinetic_energy_and_motion": "S 82%"}, {"frequency_cm-1": 286, "symmetry": "B2g", "area_percent_of_strongest": "<1", "kinetic_energy_and_motion": "S 85%; stretches Sb–S"}, {"frequency_cm-1": 292, "symmetry": "Ag", "area_percent_of_strongest": 1, "kinetic_energy_and_motion": "S 91%; stretches Sb–S and Bi–S"}], "optical_modes_by_where_symmetry_allows_them": {"Raman": "10Ag + 5B1g + 10B2g + 5B3g", "infrared": "9B1u + 4B2u + 9B3u", "neither Raman nor infrared": "5Au"}, "mean_electronic_permittivity": 10.44}, "ground_state": {"method": "r²SCAN+rVV10", "program": "dft", "energy_above_hull_meV_per_atom": 25, "magnetic_order": "none"}, "notes_on_the_results": {"notes": ["Its lines under 50 cm⁻¹ aren't counted among the strongest, in the shares or in the efficiencies. They lie close to the laser's own line, and their areas go nearly as the inverse square of an unsure frequency. As calculated, and in percent of the strongest line above 50 cm⁻¹, those areas are under 1 at 35, 31 at 43, 95 at 46 and 21 at 49 cm⁻¹.", "The line at 226 cm⁻¹ is 96% as strong as the strongest, so a small error could make them change places.", "In the vibration at 256 cm⁻¹, with the largest move of an atom taken as 0.1 Å, the first-order changes of length include −0.05 to +0.08 Å for Sb–S (2.50 to 2.99 Å long, and changing most at 2.50) and +0.02 to +0.10 Å for Bi–S (2.67 to 2.98 Å long, and changing most at 2.75).", "For the three strongest lines above 50 cm⁻¹, the sites with at least 15% of the kinetic energy are: S2 (48%) and S1 (37%) in the Ag line at 256 cm⁻¹; S3 (39%), S2 (27%) and S1 (23%) in the Ag line at 226 cm⁻¹; S3 (51%) and S1 (40%) in the Ag line at 177 cm⁻¹. An element's sites are numbered in the structure's order.", "With a least direct gap of only 1.51 eV in r²SCAN+rVV10, the Raman strengths are rough, and in our test a gap of 1.2 eV gave ZnO the wrong strongest line. They grow fast as a gap narrows, so any error in the gap shows in them, and a laser of 2.33 eV that is near the real gap, or above it, gives other strengths, by resonance.", "The lowest frequency is too near zero to tell whether the crystal would distort, since for such a vibration a real one under 20 cm⁻¹ can't be told from an imaginary one.", "A separate calculation of its harmonic spectrum, by frozen waves, found no imaginary mode at its own wavevectors.", "The remaining notes are on the crystal's structure and ground state.", "Another structure of this formula, one from the Materials Project in space group Pnma too but with its atoms arranged differently, lies 23 meV per atom below the crystal."]}, "run_times": {"this_property": ["r²SCAN+rVV10 finite-difference Γ-point phonons with their ground state (20 atoms, 32 k-points): 2.4 min on 16 vCPUs (AMD EPYC).", "r²SCAN DFPT permittivity and Born charges with their ground state (20 atoms, 32 k-points, further k-points of its own for the field's response): 80 s on 16 vCPUs (AMD EPYC).", "r²SCAN DFPT Raman tensors and χ⁽²⁾ with their ground state (20 atoms, 36 k-points, 176-point k-mesh for the density and further k-points of its own for the field's response): 9.4 min on 16 vCPUs (AMD EPYC).", "Together these used 3.5 vCPU-hours."]}}